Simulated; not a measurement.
{"formula": "DyAl3", "space_group": "R-3m", "property": "shifts of the vibrations at Γ with pressure", "method": {"name": "harmonic modes at Γ, from force constants by perturbation theory in r²SCAN, in cells with 2% less and more volume, with the shape and atoms relaxed", "program": "Our DFT code, with our own scripts for the modes and their slopes", "known_error": "In our only test on a metal, Sb, the slope was nearly twice the measured one, while in 14 insulators without moments, half of 62 measured slopes, all under 10 cm⁻¹ per GPa, were met within 0.4."}, "notes": ["A Grüneisen parameter is −d ln ν/d ln V, and a slope is that times the frequency over the bulk modulus, both at zero pressure and 0 K.", "In our tests, two codes' Grüneisen parameters differed by up to 0.15 for lines above 170 cm⁻¹, and mostly by up to 0.4 for those from 90 to 150, and none under 90 was compared. For a line near 90 cm⁻¹ that pressure softens fast, they were −5.9 and −4.4.", "In our tests on 20 non-magnetic metals in r²SCAN, 1.5 times the k-points along each axis changed the highest line's Grüneisen parameter by 3% or less in 18, and by 10 and 14% in the other two.", "The k-points can move a metal's low modes far: in our tests a denser mesh raised one by half in one metal, and made a large imaginary one real in another.", "Our tests of these vibrations against measurement had no crystal with a partly filled 4f shell in the core.", "The remaining notes are on the crystal's structure and ground state.", "Dy is calculated as trivalent, with its 4f electrons held in the core, so their moment and levels are left out. Its PAW file is pslibrary's, regenerated with an added f projector that was set by agreement with VASP."], "caution": "Some of these results are doubtful; see the notes after them.", "values": {"highest_mode_slope_cm-1_per_GPa": 1.5, "highest_mode_gruneisen_parameter": 0.37, "least_gruneisen_parameter_of_modes_from_50_cm-1": 0.37, "modes": [{"frequency_cm-1": 95, "symmetry": "A2u", "allowed_in": "infrared", "gruneisen_parameter": 1.1, "slope_cm-1_per_GPa": 1.3, "kinetic_energy_and_motion": "Dy 94%"}, {"frequency_cm-1": 111, "symmetry": "Eu", "allowed_in": "infrared", "gruneisen_parameter": 1.3, "slope_cm-1_per_GPa": 1.9, "kinetic_energy_and_motion": "Dy 91%"}, {"frequency_cm-1": 112, "symmetry": "Eg", "allowed_in": "Raman", "gruneisen_parameter": 1.4, "slope_cm-1_per_GPa": 2.0, "kinetic_energy_and_motion": "Dy 94%"}, {"frequency_cm-1": 127, "symmetry": "A1g", "allowed_in": "Raman", "gruneisen_parameter": 1.3, "slope_cm-1_per_GPa": 2.1, "kinetic_energy_and_motion": "Dy 96%"}, {"frequency_cm-1": 150, "symmetry": "Eu", "allowed_in": "infrared", "gruneisen_parameter": 1.7, "slope_cm-1_per_GPa": 3.2, "kinetic_energy_and_motion": "Al 95%"}, {"frequency_cm-1": 160, "symmetry": "A2u", "allowed_in": "infrared", "gruneisen_parameter": 3.1, "slope_cm-1_per_GPa": 6.4, "kinetic_energy_and_motion": "Al 89%"}, {"frequency_cm-1": 205, "symmetry": "Eg", "allowed_in": "Raman", "gruneisen_parameter": 0.91, "slope_cm-1_per_GPa": 2.4, "kinetic_energy_and_motion": "Al 99%"}, {"frequency_cm-1": 216, "symmetry": "Eu", "allowed_in": "infrared", "gruneisen_parameter": 1.33, "slope_cm-1_per_GPa": 3.7, "kinetic_energy_and_motion": "Al 80%, Dy 20%"}, {"frequency_cm-1": 232, "symmetry": "Eg", "allowed_in": "Raman", "gruneisen_parameter": 1.41, "slope_cm-1_per_GPa": 4.2, "kinetic_energy_and_motion": "Al 100%"}, {"frequency_cm-1": 232, "symmetry": "A2g", "allowed_in": "neither Raman nor infrared", "gruneisen_parameter": 1.59, "slope_cm-1_per_GPa": 4.7, "kinetic_energy_and_motion": "Al 100%"}, {"frequency_cm-1": 234, "symmetry": "A1u", "allowed_in": "neither Raman nor infrared", "gruneisen_parameter": 1.53, "slope_cm-1_per_GPa": 4.6, "kinetic_energy_and_motion": "Al 100%"}, {"frequency_cm-1": 235, "symmetry": "A2u", "allowed_in": "infrared", "gruneisen_parameter": 1.86, "slope_cm-1_per_GPa": 5.6, "kinetic_energy_and_motion": "Al 81%, Dy 19%"}, {"frequency_cm-1": 240, "symmetry": "Eu", "allowed_in": "infrared", "gruneisen_parameter": 1.34, "slope_cm-1_per_GPa": 4.1, "kinetic_energy_and_motion": "Al 93%"}, {"frequency_cm-1": 248, "symmetry": "A1u", "allowed_in": "neither Raman nor infrared", "gruneisen_parameter": 1.63, "slope_cm-1_per_GPa": 5.2, "kinetic_energy_and_motion": "Al 100%"}, {"frequency_cm-1": 261, "symmetry": "Eu", "allowed_in": "infrared", "gruneisen_parameter": 1.42, "slope_cm-1_per_GPa": 4.8, "kinetic_energy_and_motion": "Al 97%"}, {"frequency_cm-1": 273, "symmetry": "A1g", "allowed_in": "Raman", "gruneisen_parameter": 1.24, "slope_cm-1_per_GPa": 4.3, "kinetic_energy_and_motion": "Al 97%"}, {"frequency_cm-1": 280, "symmetry": "A2u", "allowed_in": "infrared", "gruneisen_parameter": 1.45, "slope_cm-1_per_GPa": 5.2, "kinetic_energy_and_motion": "Al 93%"}, {"frequency_cm-1": 290, "symmetry": "Eu", "allowed_in": "infrared", "gruneisen_parameter": 1.44, "slope_cm-1_per_GPa": 5.4, "kinetic_energy_and_motion": "Al 97%"}, {"frequency_cm-1": 295, "symmetry": "Eg", "allowed_in": "Raman", "gruneisen_parameter": 1.21, "slope_cm-1_per_GPa": 4.6, "kinetic_energy_and_motion": "Al 95%"}, {"frequency_cm-1": 307, "symmetry": "A2u", "allowed_in": "infrared", "gruneisen_parameter": 0.7, "slope_cm-1_per_GPa": 2.8, "kinetic_energy_and_motion": "Al 98%"}, {"frequency_cm-1": 308, "symmetry": "Eu", "allowed_in": "infrared", "gruneisen_parameter": 1.22, "slope_cm-1_per_GPa": 4.8, "kinetic_energy_and_motion": "Al 96%"}, {"frequency_cm-1": 308, "symmetry": "A1g", "allowed_in": "Raman", "gruneisen_parameter": 0.37, "slope_cm-1_per_GPa": 1.5, "kinetic_energy_and_motion": "Al 99%"}], "bulk_modulus_GPa": 78, "percent_change_of_axes_for_1_percent_of_volume": {"a": 0.39, "c": 0.21}}, "structure": {"cell": {"a": 6.154, "c": 21.04}, "sites": [["Dy", "3a", 0, 0, 0], ["Dy", "6c", 0, 0, 0.218], ["Al", "9e", 0.5, 0, 0], ["Al", "18h", 0.1468, 0.8532, 0.5564]], "relaxed_in": "r²SCAN", "starting_structure": "a calculated one from the Materials Project"}, "ground_state": {"method": "r²SCAN", "program": "our DFT code", "energy_above_hull_meV_per_atom": 0, "magnetic_order_without_4f_moments": "none"}, "notes_on_the_results": {"notes": ["If it's really a metal, free electrons largely hide the infrared lines.", "A separate calculation of its harmonic spectrum, by frozen waves, found no imaginary mode at its own wavevectors."]}, "run_times": {"this_property": ["Our DFT code, r²SCAN relaxation in a fixed cell, 5 runs (12 atoms, 448 k-points): from 8 s (1 step) to 29 s (4 steps) on 16 vCPUs, summing to 81 s.", "Our DFT code, r²SCAN DFPT Γ-point phonons with their ground state, 3 runs (12 atoms, 448 k-points): 8.1 to 14 min each on 16 vCPUs (Intel Xeon), summing to 32 min.", "Together these used 8.9 vCPU-hours."]}}